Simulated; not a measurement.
{"property": "capture of carriers at a defect's level", "host": "fluorite CeO₂", "formula": "CeO2", "space_group": "Fm-3m", "defect": "a vacancy of O", "symbol": "v_O", "level": "(+1/0)", "series": ["Capture at the levels of v_O in fluorite CeO₂", "Capture at the (+1/0) level of v_O in fluorite CeO₂, alone and with a neighbouring defect", "Capture at the (+1/0) level of defects on a site of O in fluorite CeO₂", "Capture at the (+1/0) level of a vacancy on an anion's site, in several hosts"], "method": "Every value is calculated by DFT, and not measured, in our plane-wave PAW DFT code. Each is under its method's name: the screened hybrid HSE06; DD-r²SCAN, which is r²SCAN with a share of 1/ε∞ = 0.146 of unscreened exact exchange; the middle-range hybrid HISS; or plain r²SCAN, whose gap is too narrow. The cell has 120 sites, on r²SCAN's lattice, with one mean-value k-point and smooth cutoffs centred on 510 eV (HSE06 and HISS) and 540 eV (DD-r²SCAN and r²SCAN). Each charge's start came from a search of many sites, shapes and spins in r²SCAN and HSE06, on an earlier build. HSE06 relaxed those starts. To find two states that a downhill path joins, one charge's structure is then given the other charge and relaxed. Each method relaxed both states at those spins, and followed each along the line through the minima, with closed shells kept unpolarised. Lower electronic states were searched for at both minima's structures, and not at the other points. The points take a looser SCF tolerance than the default, which moved a test's energy by under 0.2 meV. Where the carrier leaves its orbital on the defect, the difference of the two curves is extended as a straight line. Levels have Kumagai and Oba's correction (Phys. Rev. B 89, 195205), and count from that method's own band edges. The ions beyond the cell are added, as a second vibration that a point charge displaces, to the relaxation energies, Huang–Rhys factors, light, barriers and cross-sections. Cross-sections follow Alkauskas, Yan and Van de Walle (Phys. Rev. B 90, 075202), on each method's anharmonic curves. All take HSE06's electron–phonon coupling with the bands within 26 meV of the edge, uncorrected for the cell's charge, and a point charge's Sommerfeld factor at HSE06's harmonic mean mass. That analysis is by our own code. There is no spin–orbit coupling, dispersion term, vibrational entropy or narrowing of the gap by vibrations.", "lab_check": {"result": "This kind missed most of the marks that were set before it was compared with measurements. Only its levels passed. The figures are HSE06's, mostly for Si, Ge and GaN, and no gate oxide or silicon nitride was checked.", "levels": "Passed in HSE06 and DD-r²SCAN, and missed in the other two. 55 of 57 were found, and missed by 0.13 eV on average (10% of the gap), and by up to 0.67. DD-r²SCAN's missed by 0.13, HISS's by 0.18 and r²SCAN's by 0.28. Differences within a host missed by 0.14 eV, which is 90% of their mean size, though those over 0.2 eV had the right sign in 93% of pairs. The only three in oxides (Ga₂O₃ and ZnO) were all about 0.4 eV too shallow (34 to 71% of their depth). HSE06's gaps of GaN and AlN are 8% too narrow, and the other hybrids' 5 to 16% too wide. Oxides' gaps may be further off.", "relaxation_energies": "Missed. 20 were too large by 0.17 eV on average (53% of the measured mean), as an offset and not a factor, and the other hybrids' were larger still. In GaN about 0.07 eV of that comes from how the measured ones are defined. Changes within a host were good to 28%, and those over 0.1 eV had the right sign in 96% of pairs. Ten phonon energies were 37% too low, largely as they leave out the ions beyond the cell.", "light": "Missed. All 16 energies were too low, by 0.45 eV on average (17%; DD-r²SCAN's missed by 12% and HISS's by 11%) and by up to 1.3 in ZnO, though changes over 0.2 eV within a host all had the right sign. Ten widths in GaN were within 11% on average, but their order was unreliable.", "cross_sections": "Missed badly. 30 of 44 got a value. The 16 that release under three times their relaxation energy were off by a median factor of 10, and by up to 10⁵. The other 14 were off by a median factor of about 6,000, and by up to 10¹⁰ or more, nearly all too low, as were all 7 at attractive centres.", "barriers": "Missed. The cross-sections' own had a value for only 11, which missed by 0.02 eV on average, or as much as their size. Of the 16 classical barriers on the curves, 8 were under 0.1 eV, and the rest were 0.12 to 2.3 eV. So a high barrier or a small cross-section here doesn't show that the real capture is slow."}, "known_error": "A random sample, of 69 levels of 25 defects, was repeated in HSE06 in a cell about twice as large, at one k-point. In gaps over 2 eV the levels moved by 0.3% of the gap on average, the relaxation energies by 1.5% of their mean and the barriers by 5% of theirs. In narrower gaps those were 1.3%, 7% and 27%, the last mostly in a few cases. Cross-sections typically moved under twofold, but at worst by over 10⁵ (in Ge). By the later, fuller set of those repeats, about one in nine distances between the minima, and one in seven Huang–Rhys factors, moved by 10% or more. Searching 26 crossings in all coordinates changed their barriers by about 20% of their mean, and lowered 5 by over 0.1 eV. In a small cell, VASP's HSE06 repeated 172 sums of the two relaxation energies to 0.3% of their mean in the wider gaps, and to 0.5% in the narrower. In one more it ended in another electronic state, and was 55% higher. A barrier that rests on an extended curve is rough. Searching 61 defects again, with three times the random moves, found a lower state at 7 of their 183 stable charges (4%).", "definitions": "Q is the mass-weighted distance along the straight line from the higher charge's minimum (x = 0) to the lower's (x = 1). A charge's relaxation energy is its energy at the other's structure above its own minimum. Its phonon energy is from the cell's curvature along Q about that minimum, and its Huang–Rhys factor counts the phonons in its relaxation. A barrier on the curves is the least classical energy at which the two states meet, with the carrier at its band's edge. Tunnelling or a crossing off the line can make a real activation energy far lower, and a repulsive centre's field adds to it. Marcus's is (released − λ)²/4λ, for the mean relaxation energy λ, where the two are within twofold. A capture is inverted if it releases more than the final charge's relaxation energy. Light's energies are vertical ones, between the level and that band's edge. They're given where they lie in the gap and both charges keep the carrier on the defect, and don't show that it glows. A width is at half height, for a Gaussian. It takes one vibration along the line for all those in the cell, and so is narrower than they would give wherever soft and stiff ones both take part. A cross-section is for direct capture by many phonons alone, into one final structure, and is the coefficient over √(3kT/m), with the density-of-states mass. It leaves out capture through excited or hydrogen-like states, other vibrations, Auger capture and light, so a real one can be far larger. The carrier is taken to be in its band, though many oxides trap holes by themselves. A host's atom between the sites, with an empty site beside it, has sometimes just swung aside by about 1 Å, with its bonds whole. A small v is a vacancy.", "notes_with_values_in_HSE06_unless_they_name_another_method": ["Some of these results are doubtful; see the notes after them."], "band_gap_eV": {"HSE06": 3.63, "DD-r²SCAN": 3.6, "HISS": 4.27, "r²SCAN": 2.23}, "level_above_valence_band_eV": {"HSE06": 2.99, "DD-r²SCAN": 3.04, "HISS": 3.06, "r²SCAN": 2.21}, "distance_between_the_minima_u½Å": {"HSE06": 1.31, "DD-r²SCAN": 1.12, "HISS": 1.43, "r²SCAN": 0.17}, "longest_move_of_an_atom_Å": {"HSE06": 0.11, "DD-r²SCAN": 0.1, "HISS": 0.12, "r²SCAN": 0.01}, "part_of_each_relaxation_energy_from_ions_beyond_the_cell_eV": 0.2, "states": [{"charge": 1, "net_spin_μB": 1, "structure_in_HSE06": "A 4-fold site of O is empty.", "relaxation_is_a_rough_one_from_an_extended_curve_in": "HSE06", "relaxation_energy_eV": {"HSE06": 0.84, "DD-r²SCAN": 0.53, "HISS": 0.99, "r²SCAN": 0.2}, "phonon_energy_meV": {"HSE06": 58, "DD-r²SCAN": 59, "HISS": 60, "r²SCAN": 50}, "Huang_Rhys_factor": {"HSE06": 14.0, "DD-r²SCAN": 8.6, "HISS": 16.0, "r²SCAN": 3.1}}, {"charge": 0, "net_spin_μB": 2, "structure_in_HSE06": "A 4-fold site of O is empty.", "relaxation_is_a_rough_one_from_an_extended_curve_in": "DD-r²SCAN", "relaxation_energy_eV": {"HSE06": 0.65, "DD-r²SCAN": 0.51, "HISS": 0.97, "r²SCAN": 0.2}, "phonon_energy_meV": {"HSE06": 52, "DD-r²SCAN": 48, "HISS": 55, "r²SCAN": 41}, "Huang_Rhys_factor": {"HSE06": 12.0, "DD-r²SCAN": 9.5, "HISS": 17.0, "r²SCAN": 3.0}}], "electron_capture": {"reaction": "v_O(+1) + e⁻ → v_O(0)", "centre": "attractive", "energy_released_eV": {"HSE06": 0.64, "DD-r²SCAN": 0.56, "HISS": 1.21, "r²SCAN": 0.03}, "barrier_rests_on_an_extended_curve_in": "HSE06, DD-r²SCAN and HISS", "barrier_on_the_curves_eV": {"HSE06": 0.0, "DD-r²SCAN": 0.0, "HISS": 0.02, "r²SCAN": 0.04}, "Marcus's_barrier_eV": {"HSE06": 0.0, "DD-r²SCAN": 0.0, "HISS": 0.01, "r²SCAN": 0.04}, "emitted_light_eV": {"HISS": 0.24}, "absorbed_light_that_frees_the_carrier_eV": {"DD-r²SCAN": 1.09, "HISS": 2.2, "r²SCAN": 0.23}, "no_cross_section": "No usable electron–phonon coupling was obtained."}, "hole_capture": {"reaction": "v_O(0) + h⁺ → v_O(+1)", "centre": "neutral", "energy_released_eV": {"HSE06": 2.99, "DD-r²SCAN": 3.04, "HISS": 3.06, "r²SCAN": 2.21}, "barrier_rests_on_an_extended_curve_in": "HSE06, DD-r²SCAN, HISS and r²SCAN", "barrier_on_the_curves_eV": {"DD-r²SCAN": "over 2.5", "r²SCAN": "over 2.5"}, "Marcus's_barrier_eV": {"HSE06": 1.69, "DD-r²SCAN": "over 2.5", "HISS": 1.1, "r²SCAN": "over 2.5"}, "emitted_light_eV": {"DD-r²SCAN": 2.51, "HISS": 2.07, "r²SCAN": 2.0}, "its_width_at_0_K_eV": {"DD-r²SCAN": 0.32, "HISS": 0.56, "r²SCAN": 0.28}, "absorbed_light_that_frees_the_carrier_eV": {"HISS": 4.03}, "no_cross_section": "No usable electron–phonon coupling was obtained."}, "agreement_between_methods": {"the_level_lies": {"in the gap's upper half": "HSE06, DD-r²SCAN, HISS and r²SCAN"}, "the_lower_barrier_on_the_curves_is": {"the electron's": "HSE06, DD-r²SCAN, HISS and r²SCAN"}, "the_electron's_capture_is": {"not inverted": "HSE06 and r²SCAN", "inverted": "DD-r²SCAN and HISS"}, "the_hole's_capture_is": {"inverted": "HSE06, DD-r²SCAN, HISS and r²SCAN"}, "range_of_λ_among_the_hybrids_as_percent_of_its_mean": 61}, "atoms_in_HSE06": {"orbital_that_takes_the_carrier": "By Löwdin's projections at x = 0.5 and one k-point, which can make like atoms differ, it has 83% on Ce5 (mostly f), and 5% on the half of the atoms that is furthest from the defect.", "bonds_and_near_distances_that_change_most_Å_from_+1_to_0": ["Ce5–O12 2.322 → 2.435", "O9–Ce5 2.297 → 2.408", "Ce5–O10 2.362 → 2.465", "Ce5–O11 2.369 → 2.467", "Ce5–O8 2.370 → 2.464", "O7–Ce5 2.369 → 2.460"], "shortest_distances_between_a_vacancy's_neighbours_Å": ["Ce–Ce 4.12 → 4.12 (3.84 in the perfect crystal)", "Ce–Ce 4.12 → 4.12 (3.84 in the perfect crystal)", "Ce–Ce 4.13 → 4.13 (3.84 in the perfect crystal)", "Ce–Ce 4.13 → 4.13 (3.84 in the perfect crystal)", "Ce–Ce 4.13 → 4.14 (3.84 in the perfect crystal)", "Ce–Ce 4.14 → 4.14 (3.84 in the perfect crystal)"], "columns": "atom | place at x = 0, in Å from the defect's middle | move to x = 1, in Å | moments at x = 0 and 1, in μB | Bader charges likewise", "nearest_atoms": ["O1 | -0.05 -2.42 0.05 | 0.00 0.00 0.00 | 0.00 0.00 | -1.31 -1.31", "Ce1 | -1.46 1.45 1.46 | -0.01 0.00 0.00 | 0.00 0.01 | 2.50 2.49", "Ce2 | -1.47 -1.45 -1.46 | 0.00 -0.01 0.00 | 0.01 0.01 | 2.50 2.49", "Ce3 | 1.46 -1.45 1.47 | 0.00 0.00 0.00 | 0.01 0.00 | 2.50 2.49", "Ce4 | 1.46 1.46 -1.46 | 0.00 -0.01 -0.01 | 0.00 0.00 | 2.50 2.49", "O7 | -2.75 2.75 0.03 | -0.07 -0.06 0.05 | 0.00 0.00 | -1.26 -1.28", "O8 | 0.02 2.76 -2.78 | 0.06 -0.06 -0.07 | 0.00 0.00 | -1.26 -1.28", "Ce5 | -1.36 4.07 -1.37 | 0.01 -0.02 0.01 | 0.00 0.95 | 2.53 2.21", "Ce6 | -4.07 1.36 -1.36 | 0.00 0.00 0.00 | 0.00 0.00 | 2.53 2.52", "O10 | -2.71 5.44 0.00 | -0.05 0.04 0.06 | 0.00 0.00 | -1.26 -1.28", "O11 | 0.00 5.46 -2.71 | 0.06 0.05 -0.05 | 0.00 0.00 | -1.26 -1.28", "O12 | -2.70 5.41 -2.71 | -0.05 0.06 -0.05 | 0.00 0.00 | -1.26 -1.28"]}, "curves_in_HSE06": {"columns": "x | Q in u½Å | the cell's energy in eV above its own minimum, of v_O(+1) | of v_O(0). Brackets mark a point that the curve leaves out, as one charge's electrons are changing their state there or before it, and a dash one that wasn't obtained.", "points": ["-1.80 | -2.35 | 2.616 | –", "-1.35 | -1.76 | 1.415 | –", "-0.90 | -1.18 | 0.614 | –", "-0.46 | -0.59 | 0.150 | (0.632)", "0.00 | 0.00 | 0.000 | (0.459)", "0.25 | 0.33 | 0.043 | 0.286", "0.50 | 0.65 | 0.167 | 0.133", "0.75 | 0.98 | 0.369 | 0.034", "1.00 | 1.31 | – | 0.000", "1.51 | 1.98 | – | 0.144", "2.05 | 2.68 | – | 0.592", "2.62 | 3.43 | – | 1.385", "3.25 | 4.25 | – | 2.581"]}, "host_crystal": {"primitive_cell_Å": ["2.7188 -2.7188 0.0000", "-2.7188 0.0000 -2.7188", "2.7188 2.7188 0.0000"], "supercell_matrix": [[4, 3, 2], [2, 3, -1], [-2, 2, 1]], "nearest_image_Å": 12.8, "means_over_directions_in_r²SCAN": {"optical_permittivity": 6.87, "static_permittivity": 28.2, "mean_longitudinal_optical_phonon_meV": 67}, "masses_of_one_band_and_valley_in_HSE06": {"electron": {"density_of_states": 4.2, "harmonic_mean": 2.9}, "hole": {"density_of_states": 1.3, "harmonic_mean": 1.3}}}, "notes_on_the_results": {"notes_with_values_in_HSE06_unless_they_name_another_method": ["In HSE06 the carrier changes its orbital on the defect between the minima. The curves keep to one orbital, so barriers beyond that change are less sure.", "In HSE06, DD-r²SCAN and r²SCAN a second electron changes its orbital between the two states, so a real capture probably passes through an excited state."]}, "run_times": ["HSE06 relaxation and search for lower electronic states in our DFT code, 3 runs (119 atoms): 83 to 115 s each on one H100.", "HSE06 in our DFT code: both charges' relaxations, the points of both curves, and the searches for lower electronic states (119 atoms): 687 s on one H100.", "HSE06 relaxation of the perfect supercell, and band edges in the primitive cell, in our DFT code (120 atoms): 16 s on one H100.", "DD-r²SCAN in our DFT code: both charges' relaxations, the points of both curves, and the searches for lower electronic states (119 atoms): 679 s on one H100.", "DD-r²SCAN relaxation of the perfect supercell, and band edges in the primitive cell, in our DFT code (120 atoms): 19 s on one H100.", "HISS in our DFT code: both charges' relaxations, the points of both curves, and the searches for lower electronic states (119 atoms): 813 s on one H100.", "HISS relaxation of the perfect supercell, and band edges in the primitive cell, in our DFT code (120 atoms): 24 s on one H100.", "r²SCAN in our DFT code: both charges' relaxations, the points of both curves, and the searches for lower electronic states (119 atoms): 1,363 s on 32 vCPUs (AMD EPYC 9755).", "r²SCAN relaxation of the perfect supercell, and band edges in the primitive cell, in our DFT code (120 atoms): 23 s on 32 vCPUs (Intel Xeon)."]}